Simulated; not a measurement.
{"formula": "Ta2O5", "space_group": "C2/c", "property": "band gap under pressure", "method": {"name": "r²SCAN, from cells of slightly less and more volume with the shape and atoms relaxed, at 0 K", "program": "dft", "known_error": "In our tests of r²SCAN on nine mostly stiff crystals without moments, the gap's dE/d ln V was on average 1.0 eV from the measured one and its dE/dP 7 meV per GPa, though a soft crystal's error per GPa can be many times that."}, "notes": ["The slopes leave out spin–orbit coupling, which can change them.", "The remaining notes are on the crystal's structure and ground state.", "In a wide-gap oxide of Ti, V, Nb, Ta, Mo or W, the gap in r²SCAN is typically 0 to 15% below the measured edge of absorption, by our tests."], "values": {"gap_slope_with_pressure_meV_per_GPa": 26.0, "gap_slope_with_log_volume_eV": -3.36, "least_direct_gap_slope_with_log_volume_eV": -4.09, "hydrostatic_bulk_modulus_GPa": 129}, "structure": {"cell": {"a": 12.82, "b": 4.867, "c": 5.534, "beta": 103.83}, "sites": [["Ta", "8f", 0.1402, 0.2463, 0.2654], ["O", "4e", 0, 0.1031, 0.25], ["O", "8f", 0.1102, 0.4453, 0.9751], ["O", "8f", 0.2049, 0.0706, 0.6275]], "relaxed_in": "r²SCAN", "starting_structure": "a calculated one from the Open Quantum Materials Database"}, "ground_state": {"method": "r²SCAN", "program": "dft", "energy_above_hull_meV_per_atom": 0, "band_gap_eV": 3.67, "band_gap_with_spin_orbit_eV": 3.63, "magnetic_order": "none"}, "notes_on_the_results": {"notes": ["With 2% less and more volume (steps of 0.02 in ln V), and the shape and atoms relaxed, the pressure changes by +2.65 and −2.53 GPa, which is a bulk modulus of 129 GPa. Each 1% of volume changes a by 0.21%, b by 0.35% and c by 0.31%, and the angles too.", "The r²SCAN gap changes by +66 meV when squeezed and by −69 meV when stretched, so dE/d ln V is −3.36 eV and dE/dP is 26.0 meV per GPa.", "The least direct gap changes by +80 meV when squeezed and by −83 meV when stretched, so its dE/d ln V is −4.09 eV and its dE/dP is 31.6 meV per GPa."]}, "run_times": {"this_property": ["r²SCAN relaxation in a fixed cell, 9 runs (14 atoms, 240 k-points): from 15 s (2 steps) to 49 s (7 steps) on 16 vCPUs, summing to 3.8 min.", "r²SCAN single point with band energies, 3 runs (14 atoms, 60 k-points, bands at 67 k-points): 9 s each on 4 vCPUs (AMD EPYC), summing to 27 s.", "Together these used 62 vCPU-minutes."]}}